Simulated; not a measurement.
{"formula": "Hg2CoBr6", "space_group": "C2/c", "property": "magnetic ground state among collinear orders", "method": {"name": "r²SCAN+U+rVV10 (U = 2.3 eV on Co)", "program": "dft", "known_error": "On oxides and halides with a U in our tests, it told rightly whether a magnet has a net moment or is an antiferromagnet in 158 of 184, missed measured ordered moments by 0.3 μB on average, and gave an order to 10 of 11 that really have none. Its competing phases and elements may have used any of our builds. Put on one zero, their energies agreed within 0.13 meV per atom in nine of ten, but about one magnetic run in fifty ended in another state."}, "notes": ["The moments are spins alone, and a site's is that within a sphere whose radius is about 0.4 of its atom's shortest bond.", "A label such as Br1 counts that element's sites, in the structure's order.", "The values with spin–orbit coupling rest on a further run, with no atom moved and the spins started along c. All the others leave it out.", "In our tests on five chlorides and bromides, the gap in r²SCAN with a U was up to 1.5 eV too narrow."], "caution": "Some of these results are doubtful; see the notes after them.", "structure": {"cell": {"a": 14.581, "b": 13.683, "c": 6.434, "beta": 120.54}, "sites": [["Hg", "8f", 0.2094, 0.0944, 0.4289], ["Co", "4e", 0, 0.3295, 0.25], ["Br", "8f", 0.1228, 0.4178, 0.6178], ["Br", "8f", 0.1166, 0.2542, 0.1336], ["Br", "8f", 0.1227, 0.0846, 0.6858]], "relaxed_in": "r²SCAN+U+rVV10 (U = 2.3 eV on Co)", "starting_structure": "a calculated one from the Alexandria database"}, "values": {"magnetic_order": "antiferromagnetic", "kind_of_order_is_decided_in_this_method": false, "net_moment_μB_per_formula_unit": 0.0, "site_moments_μB": {"Co": [2.6, -2.6], "Br1": [0.04, -0.04], "Br2": [0.04, -0.04]}, "with_spin_orbit": {"sizes_of_spin_moments_μB": {"Co": 2.6}}, "without_it_on_the_same_k_points": {"sizes_of_spin_moments_μB": {"Co": 2.6}}, "list_of_orders": [{"order": "spins opposed in half of the Co–Co pairs at 5.67 Å and all at 6.66 Å", "energy_meV_per_magnetic_atom": -0.4}, {"order": "spins opposed in none of the Co–Co pairs at 5.67 Å and all at 6.66 Å", "energy_meV_per_magnetic_atom": -0.4}, {"order": "spins opposed in half of the Co–Co pairs at 5.67 Å and half at 6.66 Å", "energy_meV_per_magnetic_atom": -0.3}, {"order": "the ground state's order (spins opposed in all of the Co–Co pairs at 5.67 Å and all at 6.66 Å)", "energy_meV_per_magnetic_atom": -0.3}, {"order": "parallel spins", "energy_meV_per_magnetic_atom": 0}]}, "ground_state": {"method": "r²SCAN+U+rVV10", "program": "dft", "energy_above_hull_meV_per_atom": 51}, "notes_on_the_results": {"notes": ["By their coarse meshes of k-points, the list's energies can be several meV off.", "The lowest orders that were compared lie within 1 meV per magnetic atom of each other, so in this method the crystal would order only below about 10 K, if at all, unless other pairs of spins couple more strongly.", "The crystal's relaxation moved far from the starting structure.", "The magnetic order is undecided, since the lowest states are too close to rank with confidence. One of them has a net moment of 3.0 μB per formula unit, and the values are for another. Spins are opposed in all of the Co–Co pairs at 5.67 Å and in none at 6.43 Å. The spins form alternating (110) layers, 3.2 to 6.1 Å apart.", "This is the lowest state found from 15 collinear starts. The list's distances and energies, per Co, are from rougher runs with fewer k-points, on the structure relaxed from parallel spins. With the full k-points, and relaxed only where that promised a gain, this state lies 0.3 meV per Co below parallel spins. Relaxing this order promised next to no gain, so its structure is the one to which the parallel start relaxed. The order that is lowest in the list has no final run to set against this one, so the pattern of the opposed spins is in doubt. The list leaves out further states, from −0.2 up.", "The electrons with a U may settle in several states, and this is the lowest that a search found in this cell."]}}